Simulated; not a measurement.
{"formula": "MgMo2O5", "space_group": "Cmcm", "property": "lattice thermal conductivity", "of": {"temperature_K": 600}, "method": {"name": "the phonons' Boltzmann equation with three-phonon, four-phonon and isotope scattering but none by spins, and wave-like tunnelling between branches, on forces from r²SCAN+U", "program": "The DFT code, phono3py 4.13 and FourPhonon 1.3, with our own scripts for the force constants", "known_error": "In our test of r²SCAN near 300 K on 7 crystals with such strongly damped phonons, it was typically a factor of 1.4 from the measured value, and mostly too low. None of those was a metal or a magnet, or held hydrogen."}, "notes": ["The crystal is taken as perfectly ordered, and any mixing of its elements on one kind of site, as in a solid solution, would usually lower the conductivity, and greatly if their masses differ widely.", "The conductivity is a mean over directions, for the perfect lattice as it is at 0 K, whether or not that survives to this temperature.", "The force constants were fitted to the forces in 46 randomly displaced supercells, with Born charges found by perturbation theory with PBEsol+U, on the crystal as relaxed in that, with a U of 4.38 eV on Mo.", "The strongest bonds set the cubic forces' share, which says little of a loosely held atom.", "The carriers' medians are weighted by the heat that each mode carries, and that of the free path needn't be the product of the other two. These medians follow whichever modes still carry the heat, so more scattering can raise them.", "Branches are counted from the lowest at each wavevector.", "The phonons' mesh has 550 wavevectors, and a listed mode's share of the heat is that of all its equivalent wavevectors together. The modes nearest Γ also stand for the longer waves that the mesh misses, so their shares, and those of the lowest frequencies, depend on the mesh. The four-phonon rates are sampled at random, so the lifetime and share of a mode that is scattered mostly that way can be far off.", "Tunnelling between branches is in the conductivity, and is left out of the shares of the heat and of the medians.", "The grains' walls are taken to scatter every phonon. The values by axis within one grain have the bulk crystal's tunnelling.", "An element's sites are numbered in the order in which the structure lists them.", "The heat capacity and the diffusivity too are the vibrations' alone.", "Wavevectors q are in the reciprocal axes of the conventional cell. After ≡ comes the shortest equivalent one.", "The remaining notes are on the crystal's structure and ground state.", "The gap in r²SCAN+U may be too narrow, but a U on Mo or W can also open a gap in a crystal that is really a metal.", "r²SCAN+U can choose the wrong magnetic order, or give one to a crystal that really has none."], "caution": "Some of these results are doubtful; see the notes after them.", "structure": {"cell": {"a": 3.812, "b": 10.216, "c": 10.335}, "sites": [["Mg", "4c", 0, 0.1883, 0.25], ["Mo", "8f", 0, 0.1332, 0.5689], ["O", "4c", 0, 0.7693, 0.25], ["O", "8f", 0, 0.0448, 0.1152], ["O", "8f", 0, 0.3113, 0.0607]], "relaxed_in": "r²SCAN+U (U = 2.7 eV on Mo)", "starting_structure": "a calculated one from the Alexandria database"}, "values": {"conductivity_W_per_m_K": 3.4, "conductivity_by_axis_W_per_m_K": {"a": 3.9, "b": 3.0, "c": 3.4}, "isotopically_pure_conductivity_W_per_m_K": 3.4, "conductivity_in_100_nm_grains_W_per_m_K": 2.8, "conductivity_by_axis_within_one_100_nm_grain_W_per_m_K": {"a": 3.2, "b": 2.4, "c": 2.7}, "frequency_below_which_heat_is_carried_in_100_nm_grains_cm-1": {"50%": 91, "90%": 515}, "percent_of_heat_by_the_lowest_three_branches_in_100_nm_grains": 53, "lattice_thermal_diffusivity_mm2_per_s": 1.1, "isochoric_heat_capacity_MJ_per_m3_K": 3.04, "heat_carriers": {"median_free_path_nm": 14, "median_speed_km_per_s": 3.4, "median_lifetime_ps": 3.5, "percent_of_heat_capacity_that_carries_half_the_heat": 0.62}, "frequency_below_which_heat_is_carried_cm-1": {"50%": 73, "90%": 452}, "percent_of_heat_by_frequency_cm-1": {"0 to 100": 64, "100 to 200": 16, "200 to 300": 5, "300 to 400": 3, "400 to 500": 4, "500 to 600": 2, "600 to 700": 4, "over 700": 2}, "percent_of_heat_by_branch": {"1": 27, "2": 19, "3": 17, "4": 5, "5": 5, "6": 3, "7 to 48": 24}, "modes_that_carry_the_most_heat": [{"branch": 1, "at": "q = (0, 0, 1/5)", "equivalent_wavevectors": 2, "frequency_cm-1": 23, "speed_km_per_s": 3.5, "lifetime_ps": 85, "percent_of_heat": 4.6}, {"branch": 2, "at": "q = (1/11, 0, 0)", "equivalent_wavevectors": 2, "frequency_cm-1": 29, "speed_km_per_s": 3.6, "lifetime_ps": 41, "percent_of_heat": 3.3}, {"branch": 1, "at": "q = (1/11, 1/5, 1/5)", "equivalent_wavevectors": 8, "frequency_cm-1": 43, "speed_km_per_s": 3.6, "lifetime_ps": 15, "percent_of_heat": 3.1}, {"branch": 3, "at": "q = (0, 1/5, 0)", "equivalent_wavevectors": 2, "frequency_cm-1": 49, "speed_km_per_s": 7.4, "lifetime_ps": 12, "percent_of_heat": 3.1}, {"branch": 2, "at": "q = (0, 1/5, 1/5)", "equivalent_wavevectors": 4, "frequency_cm-1": 36, "speed_km_per_s": 3.8, "lifetime_ps": 25, "percent_of_heat": 2.9}, {"branch": 1, "at": "q = (0, 1/5, 1/5)", "equivalent_wavevectors": 4, "frequency_cm-1": 28, "speed_km_per_s": 3.1, "lifetime_ps": 34, "percent_of_heat": 2.7}, {"branch": 3, "at": "q = (1/11, 0, 0)", "equivalent_wavevectors": 2, "frequency_cm-1": 64, "speed_km_per_s": 7.7, "lifetime_ps": 6.5, "percent_of_heat": 2.3}, {"branch": 1, "at": "q = (0, 1/5, 0)", "equivalent_wavevectors": 2, "frequency_cm-1": 16, "speed_km_per_s": 2.4, "lifetime_ps": 83, "percent_of_heat": 2.2}], "heat_capacity_weighted_anharmonic_linewidth_percent_of_frequency": 7.0, "cubic_forces_at_classical_thermal_displacements_percent_of_harmonic": 21, "four_phonon_percent_of_heat_carrying_phonons_scattering": 24, "tunnelling_percent_of_conductivity": 20}, "ground_state": {"method": "r²SCAN+U", "program": "dft", "energy_above_hull_meV_per_atom": 95, "magnetic_order": "antiferromagnetic"}, "notes_on_the_results": {"notes": ["The forces are those of the antiferromagnetic state that was calculated, at 0 K. Its spins or orbitals then have less symmetry than the crystal, so the fit averages the force constants over their domains, and misses the harmonic forces by 0.7%. Heat that the spins carry is left out, and so is their scattering of phonons. That scattering would lower the lattice's part, above all where the spins are disordered. In our test at 300 K, MnF₂, MnO and MnTe, and NiO and Fe₂O₃ with a U, came out at 0.7 to 1.4 times their measured conductivities, but Cr₂O₃ at 3.4 times.", "The conductivity would be 28% higher without four-phonon scattering, and unchanged in the relaxation-time approximation.", "Our own correction for the longest sound waves, which phono3py's mesh samples poorly, gives 12% of the conductivity.", "Tunnelling isn't calculated again for the mean values without four-phonon scattering, with one isotope of each element and in grains, but is held at 0.67 W/(m K).", "By the fitted force constants, the lowest optical mode at Γ is 84 cm⁻¹, moving the atoms mostly along b, with 70% of its kinetic energy on Mo and 29% on O (16% on O3 and 11% on O2); and the lowest mode of the waves that double the cell, at the zone-boundary point q = (1, 0, 0) ≡ (0, 1, 0), is 55 cm⁻¹, moving the atoms mostly along a, with 69% of its kinetic energy on Mo, 21% on O and 11% on Mg.", "At 600 K its phonons are strongly damped. Heat then also shifts their frequencies, which is left out, and can change the value by a third or more.", "A separate calculation of its harmonic spectrum, by frozen waves, found no imaginary mode at its own wavevectors.", "The remaining notes are on the crystal's structure and ground state.", "A U works against bonds between atoms of Mo or W, and favours moments in their place: in our tests with r²SCAN, it removed the pairs of MoO₂'s measured structure, and took the real La₂Mo₂O₇ from 9 to 67 meV per atom above the hull. Here such atoms have moments and lie near enough to bond, so those moments, the structure and any gap may be false, and the crystal may seem more stable than it is."]}, "run_times": {"this_property": ["Drawing of randomly displaced supercells: 2 s on 4 vCPUs (Intel Xeon).", "r²SCAN+U single point, 50 runs (spin-polarised): from 58 s (96 atoms, 6 k-points) to 34 min (160 atoms, 2×2×2 k-mesh) on 16 vCPUs (AMD EPYC), summing to 2.8 h.", "PBEsol+U single point, 3 runs (32 atoms, spin-polarised): from 11 s (36 k-points) to 25 s (108 k-points) on 16 vCPUs (AMD EPYC), summing to 55 s.", "PBEsol+U search for the lowest filling of the orbitals (32 atoms, 6 k-points, spin-polarised, light settings): 79 s on 4 vCPUs (AMD EPYC).", "PBEsol+U relaxation (32 atoms, 36 k-points, spin-polarised, 7 steps): 23 s on 16 vCPUs (AMD EPYC).", "PBEsol+U single point with band energies, 3 runs (32 atoms, 108 k-points, spin-polarised): from 21 s (bands at 10 k-points) to 39 s (bands at 77 k-points) on 16 vCPUs (AMD EPYC), summing to 89 s.", "PBEsol+U DFPT permittivity and Born charges with their ground state (32 atoms, 40 k-points, 48-point k-mesh for the field's response in a reduced basis, spin-polarised): 7.0 min on 16 vCPUs (AMD EPYC).", "phono3py and FourPhonon, phonon Boltzmann transport with three-phonon scattering and randomly sampled four-phonon processes, after a fit of force constants to given forces (16 atoms, 550 three-phonon q-points): 4.2 min on 16 vCPUs (Intel Xeon).", "Together these used 48 vCPU-hours."]}}